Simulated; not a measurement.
{"formula": "BiCd2O2(AsO4)", "space_group": "Cmc2_1", "property": "refractive index and optical absorption", "method": {"name": "r²SCAN by independent particles, moved to HSE06's gap, without excitons, local fields, phonons or spin–orbit coupling", "program": "dft", "known_error": "In our tests on 54 crystals with direct gaps over 1.2 eV, it missed the refractive index measured below the gap by 3% on average, while Abbe numbers were about a quarter too high, and absorption near the edge was often only half the measured."}, "notes": ["If p, d or f levels of Bi form a band edge, spin–orbit coupling mixes them, which can brighten a weak or forbidden transition, though not one that parity forbids, and can shrink the spread between polarisations.", "The onsets share the error of HSE06's gap. In our tests on 31 oxides and halides of Zn, Cd, Ga, In, Ge, Sn or Sb, HSE06's gap was nearly always narrower than the measured one, by 0.55 eV on average."], "structure": {"cell": {"a": 8.658, "b": 11.981, "c": 5.462}, "sites": [["Bi", "4a", 0, 0.0943, 0], ["Cd", "8b", 0.1961, 0.3961, 0.0049], ["As", "4a", 0, 0.3172, 0.5444], ["O", "4a", 0, 0.3212, 0.2327], ["O", "4a", 0, 0.444, 0.6856], ["O", "8b", 0.1544, 0.0021, 0.2596], ["O", "8b", 0.1609, 0.2537, 0.6526]], "relaxed_in": "r²SCAN", "starting_structure": "a calculated one from the Materials Project"}, "values": {"refractive_index_at_long_wavelengths": 2.01, "electronic_permittivity": 4.03, "refractive_index_at_589_nm": 2.06, "refractive_index_at_589_nm_by_polarisation": {"along a": 2.05, "along b": 2.02, "along c": 2.1}, "birefringence_at_long_wavelengths": 0.078, "birefringence_at_589_nm": 0.086, "abbe_number": 28, "onset_of_direct_absorption_at_1_per_μm_eV": 3.93, "onset_above_band_gap_eV": 0.24, "onset_of_direct_absorption_at_10_per_μm_eV": 4.89, "direct_absorption_at_589_nm_per_μm": 0, "efficiency_of_an_ideal_solar_cell_0.5_μm_thick_by_direct_absorption_percent": 0.1}, "ground_state": {"method": "r²SCAN", "program": "dft", "energy_above_hull_meV_per_atom": 0, "magnetic_order": "none"}, "notes_on_the_results": {"notes": ["Every transition is moved up by 0.89 eV, which makes the least direct gap 3.75 eV, as in HSE06. The band gap in HSE06 is 3.70 eV, and without phonons nothing is absorbed between the two.", "The transition across r²SCAN's least direct gap, at Γ, is forbidden or nearly so: its Kane energy 2|p|²/m is under 0.01 eV. The first transition at that point whose mean Kane energy is 1 eV or more lies 1.47 eV higher.", "Some polarisation reaches 1 per μm at 3.88 eV, and at 4.53 eV all of them do, a spread of 0.65 eV. By axis, it is first reached at 4.53 eV along a, 3.93 eV along b and 3.88 eV along c.", "Up to 11 eV, the mean ε₂, smoothed, has peaks of 4.4 at 6.4 eV, 3.7 at 8.0 eV and 4.2 at 9.7 eV.", "The remaining notes are on the crystal's structure and ground state.", "Without spin–orbit coupling, a wide gap in r²SCAN of an oxide of Bi is typically within about 10% of the measured edge of absorption."]}, "run_times": {"this_property": ["HSE06 single point with band energies (20 atoms, 45 k-points, bands at 4 k-points): 77 s on 16 vCPUs (AMD EPYC).", "r²SCAN single point with independent-particle optics, 2 runs (20 atoms, 75 k-points): 35 s (1 k-point for the optics, 32 empty bands) and 8.6 min (61 empty bands) on 4 vCPUs (AMD EPYC).", "Together these used 57 vCPU-minutes."]}}